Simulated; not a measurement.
{"formula": "Sc2Pd3Ag4", "space_group": "C2/m", "property": "plasma frequency and Fermi velocity", "method": {"name": "r²SCAN", "program": "The DFT code and BoltzTraP2 26.3.1", "known_error": "In our tests on 28 metals, its plasma frequencies missed the measured ones by 13% in the median and were mostly too high, most of all in the magnets Fe and FeSn, at 1.7 and 2.6 times the measured."}, "notes": ["BoltzTraP2 interpolated the bands from 1009 irreducible k-points. The sums over the Fermi surface are at 300 K, without spin–orbit coupling. The plasma frequency is Drude's, unscreened. All electrons are taken to have one mean free path λ, which isn't calculated. Correlations that make electrons heavier are left out."], "structure": {"cell": {"a": 9.55, "b": 4.019, "c": 8.655, "beta": 113.55}, "sites": [["Sc", "4i", 0.3307, 0, 0.7656], ["Pd", "2a", 0, 0, 0], ["Pd", "4i", 0.3313, 0, 0.4404], ["Ag", "4i", 0.0005, 0, 0.336], ["Ag", "4i", 0.3339, 0, 0.1089]], "relaxed_in": "r²SCAN", "starting_structure": "a calculated one from the Alexandria database"}, "values": {"plasma_frequency_eV": 4.31, "rms_fermi_velocity_1e5_m_per_s": 4.97, "resistivity_times_mean_free_path_1e-16_ohm_m2": 14.1, "lowest_plasma_frequency_eV": 4.15, "highest_plasma_frequency_eV": 4.45, "resistivity_times_mean_free_path_along_best_axis_1e-16_ohm_m2": 13.6, "resistivity_times_mean_free_path_along_worst_axis_1e-16_ohm_m2": 14.8}, "ground_state": {"method": "r²SCAN", "program": "dft", "energy_above_hull_meV_per_atom": 59, "magnetic_order": "none"}, "notes_on_the_results": {"notes": ["The plasma frequency is 4.45 eV along b, 4.32 at 15° from [101] and 4.15 at 9° from [10−1], with a root mean square of 4.31. On their own k-mesh, these sums have 0.49 states per eV and atom at the Fermi level.", "The resistivity times λ is 13.6 × 10⁻¹⁶ Ω m² along b, 14.1 at 12° from the normal to the bc plane and 14.8 at 12° from c, with a harmonic mean of 14.1."]}, "run_times": {"this_property": ["r²SCAN single point with band energies, 5 runs (9 atoms, 288 k-points): from 17 s (bands at 134 k-points) to 43 s (bands at 1,009 k-points) on 16 vCPUs (Intel Xeon), summing to 2.3 min.", "BoltzTraP2, band interpolation and Boltzmann transport, 3 runs (9 atoms): from 6 s (4 bands, 134 irreducible k-points) to 9 s (4 bands, 1,009 irreducible k-points) on 4 vCPUs (Intel Xeon), summing to 21 s.", "Together these used 38 vCPU-minutes."]}}